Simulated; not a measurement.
{"formula": "AuPClF3", "space_group": "Pnma", "property": "Bader charges", "method": {"name": "r²SCAN+rVV10, with Bader's analysis of the density", "program": "our DFT code", "known_error": "In our tests on over 100 crystals, our DFT code's and VASP's mean charges of an element differed by 0.01 e in the median, and by about 0.3 e at most, in perchlorates, where our DFT code's match a calculation with all the electrons."}, "notes": ["A Bader charge is not an oxidation state: in a salt it's usually smaller, and in an alloy it also counts how the atoms share the space.", "Our own script averages the atoms' charges, and gives any maximum of the density on a bond between two like atoms of a non-metal or metalloid to those atoms.", "The values leave out spin–orbit coupling.", "The remaining notes are on the crystal's structure and ground state.", "In a crystal of molecules, the gap in r²SCAN+rVV10 was typically 35 to 45% narrower than by G₀W₀ in our tests.", "With spin–orbit coupling a gap in r²SCAN+rVV10 is usually too narrow, so it needn't be nearer the real one than the gap without."], "structure": {"cell": {"a": 17.828, "b": 5.348, "c": 4.513}, "sites": [["Au", "4c", 0.0314, 0.25, 0.1442], ["P", "4c", 0.1475, 0.25, -0.0056], ["Cl", "4c", 0.4172, 0.25, 0.1179], ["F", "4c", 0.1703, 0.25, 0.6653], ["F", "8d", 0.1959, 0.0299, 0.105]], "relaxed_in": "r²SCAN+rVV10", "starting_structure": "a measured one from the Crystallography Open Database"}, "values": {"mean_charges_e": {"Au": 0.2, "P": 2.76, "Cl": -0.52, "F": -0.82}, "mean_basin_volumes_Å3": {"Au": 25.8, "P": 7.1, "Cl": 28.9, "F": 15.0}}, "ground_state": {"method": "r²SCAN+rVV10", "program": "our DFT code", "energy_above_hull_meV_per_atom": 0, "magnetic_order": "none"}, "notes_on_the_results": {"notes": ["The remaining notes are on the crystal's structure and ground state.", "Its volume ends 7% smaller than in the measured structure from which it began. The calculation leaves out thermal and zero-point expansion."]}, "run_times": {"this_property": ["Our DFT code, r²SCAN+rVV10 single point with Bader charges (24 atoms, 96 k-points): 17 s on 16 vCPUs (AMD EPYC)."]}}